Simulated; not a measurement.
{"formula": "BaAg2SnS4", "space_group": "I222", "property": "Seebeck coefficient against doping and temperature", "of": {"carriers": "electrons"}, "method": {"name": "Boltzmann equation at a constant relaxation time, on r²SCAN's bands with spin–orbit coupling", "program": "The DFT code and BoltzTraP2 26.3.1", "known_error": "In our tests on 18 doped crystals with gaps under 1 eV in r²SCAN, it missed 76 measured coefficients by 24 μV/K in the median, and nine in ten by under 100."}, "notes": ["BoltzTraP2 interpolated the bands from 134 k-points that symmetry leaves distinct, and misses further points near the edges by about 1 meV.", "Each mass is that of one parabolic band with as many electrons and the same conductivity or Seebeck coefficient. Those are of the electrons alone, and count the undoped crystal's own among them.", "The values without an axis are for grains of all orientations side by side.", "While one sign of carrier conducts, the coefficient depends on how the relaxation time changes with energy, and not on its length. The second set of values has scattering in proportion to the density of states, which in doped crystals missed measurements by more, nearly always falling short, and sometimes had the wrong sign.", "The highest power factor is sought among the dopings of 10¹⁷ to 10²¹ per cm³ that give the coefficient the carriers' own sign, and leave the Fermi level within 0.5 eV of the gap.", "Doping only moves the Fermi level in the static crystal's bands, which is crude at 10²¹ per cm³. Phonon drag and polarons are left out, and whether the crystal can be so doped or so heated isn't calculated.", "The remaining notes are on the crystal's structure and ground state.", "r²SCAN puts Cu's and Ag's filled d levels too high, so such a compound's gap is typically 0.6 to 1.1 eV too narrow, and can close."], "caution": "Some of these results are doubtful; see the notes after them.", "structure": {"cell": {"a": 6.862, "b": 7.232, "c": 8.188}, "sites": [["Ag", "4i", 0, 0, 0.3134], ["Ba", "2b", 0.5, 0, 0], ["Sn", "2d", 0, 0.5, 0], ["S", "8k", 0.2031, 0.3088, 0.1701]], "relaxed_in": "r²SCAN", "starting_structure": "a measured one from the Crystallography Open Database"}, "values": {"net_doping_per_cm3": [1e+18, 1e+19, 1e+20, 1e+21], "seebeck_coefficient_microvolt_per_K": {"300 K": [-351, -167, -48, null], "600 K": [-443, -250, -91, null], "900 K": [-460, -304, -132, null]}, "seebeck_coefficient_with_scattering_by_density_of_states_microvolt_per_K": {"300 K": [-299, -123, -21, null], "600 K": [-388, -197, -45, null], "900 K": [-417, -244, -71, null]}, "seebeck_coefficient_by_axis_microvolt_per_K": {"a": {"300 K": [-352, -168, -49, null], "600 K": [-445, -252, -93, null], "900 K": [-468, -306, -132, null]}, "b": {"300 K": [-350, -166, -45, null], "600 K": [-440, -247, -86, null], "900 K": [-441, -298, -124, null]}, "c": {"300 K": [-351, -167, -49, null], "600 K": [-444, -251, -95, null], "900 K": [-469, -310, -142, null]}}, "conductivity_over_relaxation_time_1e18_per_ohm_m_s": {"300 K": [0.085, 0.83, 7.1, null], "600 K": [0.078, 0.77, 6.7, null], "900 K": [0.075, 0.69, 5.9, null]}, "conductivity_over_relaxation_time_by_axis_1e18_per_ohm_m_s": {"a": {"300 K": [0.12, 1.1, 10, null], "600 K": [0.11, 1.1, 9.4, null], "900 K": [0.1, 0.96, 8.3, null]}, "b": {"300 K": [0.082, 0.8, 6.5, null], "600 K": [0.074, 0.73, 6.1, null], "900 K": [0.07, 0.64, 5.3, null]}, "c": {"300 K": [0.057, 0.55, 4.7, null], "600 K": [0.053, 0.52, 4.5, null], "900 K": [0.05, 0.47, 4.1, null]}}, "undoped_seebeck_coefficient_microvolt_per_K": {"600 K": -140, "900 K": -81}, "undoped_seebeck_coefficient_with_scattering_by_density_of_states_microvolt_per_K": {"600 K": -354, "900 K": -232}, "undoped_seebeck_coefficient_by_axis_microvolt_per_K": {"a": {"600 K": -230, "900 K": -151}, "b": {"600 K": -6, "900 K": 27}, "c": {"600 K": -188, "900 K": -124}}, "undoped_conductivity_over_relaxation_time_1e18_per_ohm_m_s": {"600 K": 0.001, "900 K": 0.025}, "undoped_conductivity_over_relaxation_time_by_axis_1e18_per_ohm_m_s": {"a": {"600 K": 0.0013, "900 K": 0.032}, "b": {"600 K": 0.0011, "900 K": 0.027}, "c": {"600 K": 0.00065, "900 K": 0.016}}, "undoped_carriers_of_each_sign_per_cm3": {"600 K": 7600000000000000.0, "900 K": 2.1e+17}, "fermi_level_above_the_conduction_band_bottom_eV": {"300 K": [-0.04, 0.04, 0.21, null], "600 K": [-0.14, -0.01, 0.2, null], "900 K": [-0.26, -0.08, 0.16, null]}, "conductivity_mass_in_electron_masses": {"300 K": [0.33, 0.34, 0.4, null], "600 K": [0.36, 0.36, 0.42, null], "900 K": [0.4, 0.41, 0.48, null]}, "seebeck_mass_in_electron_masses": {"300 K": [0.33, 0.33, 0.35, null], "600 K": [0.34, 0.34, 0.35, null], "900 K": [0.35, 0.35, 0.37, null]}, "highest_power_factor_over_relaxation_time_1e10_W_per_m_K2_s": {"300 K": 2.4, "600 K": 6.3, "900 K": 10}, "doping_at_that_power_factor_per_cm3": {"300 K": 2e+19, "600 K": 4e+19, "900 K": 7e+19}, "seebeck_coefficient_at_that_power_factor_microvolt_per_K": {"300 K": -131, "600 K": -142, "900 K": -152}, "gap_of_these_bands_eV": 0.81}, "ground_state": {"method": "r²SCAN", "program": "dft", "energy_above_hull_meV_per_atom": 0, "magnetic_order": "none"}, "notes_on_the_results": {"notes": ["The undoped crystal's own electrons and holes change the coefficient by 10 μV/K or more up to 10¹⁸ per cm³ at 900 K, and the second set's often at heavier doping and lower temperature too. Those values hang on the gap, and on giving electrons and holes the same relaxation time. r²SCAN usually makes a gap too narrow. HSE06 gives these bands a gap of 1.38 eV.", "The bands have a gap of 0.81 eV, against a gap of 0.82 eV without spin–orbit coupling.", "Within 0.3 eV of their bottom, the conduction bands have minima at Γ (one valley).", "The undoped values hang on the gap, and the coefficient above all on the assumption that electrons and holes have the same relaxation time. At 600 K they hold only for a perfect crystal, since a real one's defects can outnumber so few carriers. At 300 K the gap is too wide for the sums to give them.", "A null Seebeck coefficient at one doping is where the Fermi level would lie over 0.5 eV beyond the gap, which wasn't calculated."]}, "run_times": {"this_property": ["r²SCAN+SOC single point with band energies, 3 runs (8 atoms, 96 k-points): from 21 s (bands at 38 k-points) to 27 s (bands at 78 k-points) on 16 vCPUs (AMD EPYC), summing to 70 s.", "BoltzTraP2, band interpolation and Boltzmann transport (8 atoms, 4 bands, 134 irreducible k-points): 4 s on 4 vCPUs (AMD EPYC).", "BoltzTraP2, band interpolation and search for valleys (8 atoms, 4 bands, 134 irreducible k-points): 2 s on 4 vCPUs (AMD EPYC).", "Together these used 19 vCPU-minutes."]}}